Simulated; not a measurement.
{"formula": "Ti3Pt4", "space_group": "R-3", "property": "Bader charges", "method": {"name": "r²SCAN, with Bader's analysis of the density", "program": "our DFT code", "known_error": "In our tests on over 100 crystals, our DFT code's and VASP's mean charges of an element differed by 0.01 e in the median, and by about 0.3 e at most, in perchlorates, where our DFT code's match a calculation with all the electrons."}, "notes": ["Sites are numbered by element in the order of the structure's list, and are given only where an element's atoms differ by 0.05 e or more.", "A Bader charge is not an oxidation state: in a salt it's usually smaller, and in an alloy it also counts how the atoms share the space.", "Our own script averages the atoms' charges, and gives any maximum of the density on a bond between two like atoms of a non-metal or metalloid to those atoms.", "Electrons between the atoms, as in an electride, count as an atom's unless the density has a maximum there.", "The values leave out spin–orbit coupling."], "values": {"mean_charges_e": {"Ti": 1.63, "Pt": -1.22}, "charges_of_unlike_sites_e": {"Pt1": -1.17, "Pt2": -0.85, "Pt3": -1.29}, "mean_basin_volumes_Å3": {"Ti": 9.2, "Pt": 20.6}}, "structure": {"cell": {"a": 11.871, "c": 5.403}, "sites": [["Ti", "18f", 0.0455, 0.2212, 0.2162], ["Pt", "3a", 0, 0, 0], ["Pt", "3b", 0, 0, 0.5], ["Pt", "18f", 0.0528, 0.2647, 0.7014]], "relaxed_in": "r²SCAN", "starting_structure": "a calculated one from the Alexandria database"}, "ground_state": {"method": "r²SCAN", "program": "our DFT code", "energy_above_hull_meV_per_atom": 56, "magnetic_order": "none"}, "run_times": {"this_property": ["Our DFT code, r²SCAN single point with Bader charges (14 atoms, 490 k-points): 26 s on 16 vCPUs (Intel Xeon)."]}}